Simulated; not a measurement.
{"formula": "CaLa2Ni9", "space_group": "R3m", "property": "magnetic moments under pressure", "method": {"name": "r²SCAN, from cells of slightly less and more volume with the shape and atoms relaxed, at 0 K", "program": "dft", "known_error": "In our tests of r²SCAN on three strongly magnetic metals, the net moment's fall with pressure was within 12% of the measured one in two of them, but three times too small in YFe₂, and in 29 crystals whose d ln m/d ln V was 1 or more, another meta-GGA found no magnetic order in half, and typically differed by a factor of two in the rest."}, "caution": "The crystal's structure or ground state is in some doubt; see the notes after the results.", "structure": {"cell": {"a": 5.01, "c": 24.444}, "sites": [["Ca", "3a", 0, 0, 0], ["La", "3a", 0, 0, 0.1378], ["La", "3a", 0, 0, 0.2796], ["Ni", "3a", 0, 0, 0.4723], ["Ni", "3a", 0, 0, 0.6407], ["Ni", "3a", 0, 0, 0.8073], ["Ni", "9b", 0.1663, 0.8337, 0.5538], ["Ni", "9b", 0.1675, 0.8325, 0.3925]], "relaxed_in": "r²SCAN", "starting_structure": "a guess, made by putting other elements into another crystal's structure, and relaxing or resizing it with learned potentials"}, "values": {"log_moment_slope_with_log_volume": 2.2, "hydrostatic_bulk_modulus_GPa": 120}, "ground_state": {"method": "r²SCAN", "program": "dft", "energy_above_hull_meV_per_atom": 4, "magnetic_order": "ferromagnetic", "kind_of_order_is_decided_in_this_method": false}, "notes_on_the_results": {"notes": ["With 2% less and more volume (steps of 0.02 in ln V), and the shape and atoms relaxed, in the same magnetic order, the pressure changes by +2.52 and −2.30 GPa, which is a bulk modulus of 120 GPa. Each 1% of volume changes a by 0.33% and c by 0.34%.", "The integral of the spin density's size, which is 0.28 μB per atom, changes by −4.39% when squeezed and by +4.42% when stretched, so d ln m/d ln V is 2.20. The net moment changes by −0.063 and +0.063 μB per formula unit.", "The remaining notes are on the crystal's structure and ground state.", "Learned potentials relaxed some other structures of this formula and put them higher, and DFT didn't calculate them, so one may still be lower.", "The magnetic order is undecided, since the lowest states are too close to rank with confidence. DFT often gives a metal weak moments that the real one lacks, so this one's may not be real."]}, "run_times": {"this_property": ["r²SCAN relaxation in a fixed cell, 5 runs (12 atoms, 500 k-points, spin-polarised): from 34 s (1 step) to 63 s (4 steps) on 16 vCPUs (AMD EPYC), summing to 4.1 min."]}}